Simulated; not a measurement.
{"formula": "KNaPaBr6", "space_group": "P-31c", "property": "band gap", "method": {"name": "HSE06, without phonons or spin–orbit coupling", "program": "dft", "known_error": "We have no test on such magnets, and in our tests on four magnetic dioxides of actinides HSE06 missed the measured gap by 0.3 eV on average."}, "notes": ["HSE06's band edges were sought on its k-mesh, at points where the ground state's bands lie at or near their edges, and where its own levels pointed to a narrower gap. So a place that symmetry doesn't fix is usually taken from those bands, and is only rough.", "Spin–orbit coupling, which is left out, splits a partly filled f shell, and may change this gap markedly.", "Coordinates of k are in the reciprocal axes of the conventional cell.", "The remaining notes are on the crystal's structure and ground state.", "Few compounds of Pa have been made, so a missing competing phase is likelier than usual.", "A partly filled 5f shell has several states in r²SCAN, and a calculation can end in one that is up to 0.1 eV per atom above the lowest, with another gap and another ranking of the magnetic orders.", "r²SCAN puts the filled 5f levels of protactinium too high and the empty ones too low, so the real gap may be much wider than r²SCAN's, as it was by 1.5 to 2 eV in our tests of three dioxides.", "r²SCAN+rVV10 can choose the wrong magnetic order, or give one to a crystal that really has none."], "caution": "The crystal's structure or ground state is in some doubt; see the notes after the results.", "values": {"band_gap_eV": 3.4, "gap_type": "direct", "valence_top_at": "near k = (0.28, 0.08, 0.46)", "conduction_bottom_at": "near k = (0.28, 0.08, 0.46)", "least_direct_gap_eV": 3.4, "band_gap_with_spin_orbit_eV": null}, "structure": {"cell": {"a": 7.414, "c": 13.576}, "sites": [["K", "2b", 0, 0, 0], ["Na", "2c", "1/3", "2/3", 0.25], ["Pa", "2d", "2/3", "1/3", 0.25], ["Br", "12i", 0.013, 0.3703, 0.6305]], "relaxed_in": "r²SCAN+rVV10", "starting_structure": "a calculated one from the Alexandria database"}, "ground_state": {"method": "r²SCAN+rVV10", "program": "dft", "energy_above_hull_meV_per_atom": 16, "band_gap_eV": 1.28, "band_gap_with_spin_orbit_eV": 1.03, "magnetic_order": "ferromagnetic", "kind_of_order_is_decided_in_this_method": false}, "notes_on_the_results": {"notes": ["Both edges belong to the majority spin.", "The valence bands are as high at Γ, to within 0.01 eV.", "HSE06 with spin–orbit coupling isn't set up here for magnets. The change that the coupling makes in r²SCAN+rVV10 would leave a gap of 3.15 eV, but what it does to this partly filled shell there needn't hold in HSE06.", "The remaining notes are on the crystal's structure and ground state.", "The ground state's moments on protactinium are the spins alone, without the orbital moments that spin–orbit coupling brings. The real moments on protactinium, and their order, may be quite different, or they may vanish.", "The magnetic order is undecided, since the lowest states are too close to rank with confidence. The spins lie 7.4 Å or more apart and hardly couple, so they would be paramagnetic at all but the lowest temperatures."]}, "run_times": {"this_property": ["HSE06 single point with band energies (18 atoms, 12 k-points, bands at 4 k-points, spin-polarised): 2.6 min on 16 vCPUs (AMD EPYC).", "HSE06 single point with band energies (18 atoms, 12 k-points, bands at 4 k-points, spin-polarised): 5.2 min on 32 vCPUs (Intel Xeon).", "PBEsol+U single point, 2 runs (18 atoms, 2×2×2 k-mesh, spin-polarised): 16 to 39 s each on 4 vCPUs (Intel Xeon).", "PBEsol+U search for the lowest filling of the orbitals (18 atoms, 2×2×2 k-mesh, spin-polarised, light settings): 90 s on 4 vCPUs (Intel Xeon).", "Together these used 3.7 vCPU-hours."]}}